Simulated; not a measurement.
{"step": "RuCl2(CO)3* + Al* → RuCl(CO)3* + AlCl*", "covered_by": "Al*, 21 in the cell, or 13.2 a nm²", "face": "Ru(0001)", "about": "Part of a network of reactions for the thermal atomic layer deposition of Ru on itself. The slab was cut from the crystal at rev-vdW-DF2's lattice (a = 2.711, c = 4.276 Å), and is 6.4 Å thick, with its lowest 50% of atoms held. In rev-vdW-DF2's tests of this slab with Cl, CO and an adatom, a finer k-mesh than the energies' moved an energy of adsorption by up to 0.01 eV (0.5%), a wider cell (where the site was the same) by 0.01 eV (0.6%), and more held layers by 0.07 eV (3.3%), where the percentages are of those energies' mean size.", "method": "Plane-wave PAW DFT in our DFT code. rev-vdW-DF2 made the structures and vibrations, from starts that learned potentials proposed, and r²SCAN+rVV10, optB88-vdW and RPBE are single points on those structures. optB88-vdW is close kin to rev-vdW-DF2, so their agreement shows little. RPBE has no dispersion, so it binds large fragments too weakly, to the slab and to each other. A star marks what is adsorbed. Energies are electronic, with no zero-point energy unless they say so. PET-MAD ran with D3 dispersion. The slab is Ru100, with its lowest 50 atoms held, in a cell of 1.59 nm² by 27.5 Å, with a dipole correction. Its k-mesh is 2×2 shifted for structures and 3×3 shifted for energies, which are extrapolated from a Gaussian smearing of 0.2 eV. Each energy had a search for lower electronic states. rev-vdW-DF2's also tested for a magnet, and the other methods have spin only where it found one. In a bond or a structure the slab's atoms are marked (s) and the layer's (l), and z is from the slab's highest atom under the layer alone. Atoms count as bonded within 1.22 times the sum of their covalent radii plus 0.1 Å, and hollows of different stacking aren't told apart. Wavenumbers are with the slab held still, so by the reduced mass the stretch of a bond to one of its atoms is too low, by up to about half where that atom is much the lighter. The layer is held still too, so the stretch of a heavy atom's bond to one of its light atoms can be several times too low. The layer serves as the surface. Its atoms stay near their places in the lowest arrangement found in which all touch the slab, and none of the slab's moves by over about 1.8 Å. Each energy is taken against that layer alone. Whatever the equation names is added to the whole layer. Whether such a layer would form, or last at a process's temperature, isn't tested here. Each reactant and product is at its lowest found, in a cell of its own with the whole layer.", "the_layer_alone_in_rev-vdW-DF2": {"copies_by_their_bonds": {"Al to 3 Ru": 21}, "contacts_of_bonding_length_between_copies": {"Al–Al": 51}}, "search": "The learned potential PET-MAD began 18 scans and 40 guesses with the bonds half made, and refined the lowest. DFT tried 2 of its lowest paths, and a lower one may exist. Moves between sites are taken to be faster than the step.", "known_errors": ["Against 15 barriers of small molecules on Ru, Rh, Ir and NiAl, derived from measurements (three are those of functionals that match molecular beams, one of them RPBE), the mean absolute error was 0.41 eV (46% of the mean size) in rev-vdW-DF2, 0.50 (55%) in r²SCAN+rVV10, 0.35 (39%) in optB88-vdW and 0.16 (18%) in RPBE. On average rev-vdW-DF2 put the 7 from the gas 0.56 eV (77%) too low, the 5 splittings on the surface 0.29 eV (31%) too low and the 3 recombinations 0.28 eV (22%) too high. In rev-vdW-DF2, 29 differences between them of over 0.2 eV (0.87 on average) were 58% off, and 86% had the right sign. So rev-vdW-DF2 missed our pass mark (0.2 eV and 25%, with differences under 50% off and 85% right in sign). RPBE met it. Trends between faces are barely tested. No measured case had a halogen, a precursor or a large ligand, or was on Mo or a silicide.", "In all 26 whole reactions that were checked against tabulated enthalpies (of metal halides, carbonyls and RuO₄), all four methods put the way from the gaseous precursor to the film too far uphill, by a mean 1.6 to 1.9 eV a molecule (47% to 57% of the mean size). Their spread doesn't show this error, and how it's shared among the steps is unknown.", "That check is of clean faces. Among spectators only two values were checked, water's binding among O on Ru and CO's barrier to burning among O on Rh (with 0.44 of a layer, against the measured 0.5), and the mean absolute error was 0.18 eV (20% of the mean size) in rev-vdW-DF2, 0.33 (37%) in r²SCAN+rVV10, 0.18 (21%) in optB88-vdW and 0.27 (30%) in RPBE. These are too few for a pass.", "A lower arrangement may exist. A fragment that is no step's reactant has seldom had such a start.", "Of 161 random states and tops on covered faces, a search twice as long from another seed found one lower by over 0.1 eV for 29 (18%), by 1.12 eV at most, and only a higher one for 25. It found one for 1 of the 2 that had none.", "In 14 random cases with no spin in the narrower cells, VASP's r²SCAN+rVV10 gave the saddles' heights over their two ends within 0.008 eV of this program's on average (1.0% of their mean size), and 0.04 eV at worst."], "outcome": "On the lowest proposed path DFT couldn't converge this step's saddle, so the barrier is only an estimate, which may be too high or too low. The top is no stationary point: DFT relaxed it with its reacting coordinates held where PET-MAD's path was highest, and with springs on any other bond within the adsorbate that was about to part. ", "top_above_the_reactants_eV": {"clean": {"rev-vdW-DF2": 0.27, "r²SCAN+rVV10": 0.33, "optB88-vdW": 0.27, "RPBE": 0.24}}, "in_rev-vdW-DF2": {"apart": {"RuCl2(CO)3*": "Ru to 1 Al; C to 2 Al; O to 1 Al; Cl to 1 Al (×2)", "Al*": "Al to 5 Al and 3 Ru"}, "at_the_top": {"bonds_to_the_slab_Å": {"Ru1–Al(l)": [2.68, 2.76], "C6–Al(l)": [2.51], "Cl8–Al(l)": [2.22], "Cl9–Al(l)": [2.19], "Al10–Ru(s)": [2.52, 2.62, 2.63], "Al10–Al(l)": [2.69, 2.71, 2.77, 2.82, 2.88]}, "own_bonds_Å": {"Ru1–C2": 1.88, "C2–O3": 1.16, "Ru1–C4": 1.93, "C4–O5": 1.15, "Ru1–C6": 1.86, "C6–O7": 1.18, "Ru1–Cl8": 2.7}, "bader_charge_e": -1.49, "bader_charges_e": {"Ru1": 0.17, "C2": 0.84, "O3": -1.13, "C4": 0.96, "O5": -1.09, "C6": 0.64, "O7": -1.14, "Cl8": -0.77, "Cl9": -0.81, "Al10": 0.83}, "work_function_eV": {"the_layer_alone": 4.56, "with_it": 4.98}, "wavenumbers_cm-1": "37i 30 38 47 59 73 77 81 88 93 126 129 161 231 250 252 261 279 317 324 391 423 454 477 515 526 553 1838 1926 2013", "structure_Å": "Ru1 0.00 0.00 4.34; C2 1.81 -0.08 4.86; O3 2.84 -0.32 5.32; C4 -0.63 0.29 6.15; O5 -0.92 0.45 7.25; C6 -0.52 -1.79 4.43; O7 -0.66 -2.88 4.83; Cl8 -0.01 2.69 4.22; Cl9 -2.93 1.17 4.14; Al10 -5.13 2.76 2.02; Al(l) -1.03 -1.16 2.06; Al(l) 1.36 0.30 2.06; Al(l) 0.00 2.74 2.00; Al(l) -2.61 1.37 1.98; Ru(s) -6.60 2.02 -0.03; Ru(s) -3.90 2.04 -0.05; Ru(s) -5.24 4.39 -0.03; Al(l) -6.39 0.36 2.07; Al(l) -3.84 5.12 2.08; Al(l) -7.90 2.79 2.08; Al(l) -6.57 5.19 2.08"}}, "notes": ["The equation's Al* is a further atom on the whole layer, which is often bound more weakly than the layer's own, and its coverage isn't the layer's. Handing the same piece to the layer's own atoms is another step, the plain splitting.", "Some of the clean face's values are from a cell of another width."], "doubts": ["Some of these results are doubtful; see the notes after them."], "notes_on_the_results": {"doubts": ["In rev-vdW-DF2 1 of 4 starts of RuCl2(CO)3* didn't stay as they were. The lowest of those became Ru(CO)3* + 2 Cl*, 1.30 eV below the given state, which may be short-lived.", "On PET-MAD 67 of 112 starts of RuCl2(CO)3* broke up, so it may split as it lands. Its state is only the lowest that stayed whole.", "In rev-vdW-DF2 1 of 5 starts of RuCl2(CO)3* on the clean face didn't stay as they were. The lowest of those became RuCl(CO)3* + Cl*, 0.22 eV below the given state, which may be short-lived.", "On PET-MAD 61 of 112 starts of RuCl2(CO)3* on the clean face broke up, so it may split as it lands. Its state is only the lowest that stayed whole.", "Al* moves distant atoms of the slab or the layer by up to 1.3 Å, so its energy may include a change of the face itself.", "The top moves an atom of the slab or the layer by 1.31 Å, so it doesn't simply lie on the face as that was cut."]}, "run_times": ["a search for a fragment's layers with the learned potential PET-MAD (131 atoms): 2,350 s on 16 vCPUs (Intel Xeon).", "anneals by molecular dynamics, and relaxations with a learned potential, and not DFT (121 atoms): 147 s on one shared H100.", "relaxations with a learned potential, and not DFT (121 atoms): 2 s on one shared H100.", "rev-vdW-DF2 relaxation of a slab in our DFT code, 5 runs (121 atoms): 115 to 303 s each on 16 vCPUs (AMD EPYC, Intel Xeon).", "rev-vdW-DF2 single point on a slab in our DFT code, with a search for lower electronic states, 3 runs (121 atoms): 134 to 1,543 s each on 16 vCPUs (AMD EPYC, Intel Xeon).", "a search for a fragment's poses with the learned potential PET-MAD (130 atoms): 2,310 s on 16 vCPUs (AMD EPYC).", "a search for a step's saddles with the learned potential PET-MAD, 2 runs (131 atoms): 4,038 to 4,398 s each on 16 vCPUs (Intel Xeon).", "rev-vdW-DF2 search for a saddle and its ends in our DFT code, with the learned potential PET-MAD choosing the steps (131 atoms): 4,894 s on 16 vCPUs (Intel Xeon).", "r²SCAN+rVV10 single point on a slab in our DFT code, with a search for lower electronic states, 2 runs (121 to 131 atoms): 793 to 1,275 s each on 16 vCPUs (AMD EPYC, Intel Xeon).", "optB88-vdW single point on a slab in our DFT code, with a search for lower electronic states, 2 runs (121 to 131 atoms): 245 to 502 s each on 16 vCPUs (Intel Xeon).", "RPBE single point on a slab in our DFT code, with a search for lower electronic states, 2 runs (121 to 131 atoms): 92 to 388 s each on 16 vCPUs (AMD EPYC, Intel Xeon).", "a run of our DFT code that needed more memory (131 atoms): 378 s on 16 vCPUs (AMD EPYC).", "rev-vdW-DF2 single point on a slab in our DFT code, with a search for lower electronic states (131 atoms): 446 s on 32 vCPUs (AMD EPYC).", "rev-vdW-DF2 force constants of an adsorbate by finite differences in our DFT code, 2 runs (131 atoms): 1,248 to 1,691 s each on 16 vCPUs (AMD EPYC, Intel Xeon)."]}